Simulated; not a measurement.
{"formula": "CaVSbO6", "space_group": "P-31c", "property": "band gap under pressure", "method": {"name": "r²SCAN, from cells of slightly less and more volume with the shape and atoms relaxed, at 0 K", "program": "dft", "known_error": "In our tests of r²SCAN on nine mostly stiff crystals without moments, the gap's dE/d ln V was on average 1.0 eV from the measured one and its dE/dP 7 meV per GPa, though a soft crystal's error per GPa can be many times that."}, "notes": ["The slopes leave out spin–orbit coupling, which can change them.", "The remaining notes are on the crystal's structure and ground state.", "In our tests on thirteen oxides of pentavalent V, the gap in r²SCAN was from 13% narrower than the measured one to 30% wider, and more often wider."], "caution": "Some of these results are doubtful; see the notes after them.", "values": {"gap_slope_with_pressure_meV_per_GPa": 2.9, "gap_slope_with_log_volume_eV": -0.29, "least_direct_gap_slope_with_log_volume_eV": -0.65, "hydrostatic_bulk_modulus_GPa": 99.7}, "structure": {"cell": {"a": 5.121, "c": 9.995}, "sites": [["Ca", "2b", 0, 0, 0], ["V", "2c", "1/3", "2/3", 0.25], ["Sb", "2d", "2/3", "1/3", 0.25], ["O", "12i", 0.0143, 0.3825, 0.1435]], "relaxed_in": "r²SCAN", "starting_structure": "a calculated one from the Alexandria database"}, "ground_state": {"method": "r²SCAN", "program": "dft", "energy_above_hull_meV_per_atom": 87, "band_gap_eV": 2.06, "band_gap_with_spin_orbit_eV": 2.06, "magnetic_order": "none"}, "notes_on_the_results": {"notes": ["With 2% less and more volume (steps of 0.02 in ln V), and the shape and atoms relaxed, the pressure changes by +2.08 and −1.91 GPa, which is a bulk modulus of 99.7 GPa. Each 1% of volume changes a by 0.15% and c by 0.69%.", "The r²SCAN gap changes by +6 meV when squeezed and by −6 meV when stretched, so dE/d ln V is −0.29 eV and dE/dP is 2.9 meV per GPa.", "The least direct gap changes by +13 meV when squeezed and by −13 meV when stretched, so its dE/d ln V is −0.65 eV and its dE/dP is 6.5 meV per GPa.", "A slope of under 1 eV in the volume is within the method's error, so even its sign is unsure."]}, "run_times": {"this_property": ["r²SCAN relaxation in a fixed cell, 5 runs (18 atoms, 256 k-points): from 9 s (2 steps) to 17 s (4 steps) on 16 vCPUs (AMD EPYC), summing to 64 s.", "r²SCAN single point with band energies, 3 runs (18 atoms, 48 k-points, bands at 30 k-points): 8 to 16 s each on 4 vCPUs (AMD EPYC), summing to 38 s.", "Together these used 20 vCPU-minutes."]}}